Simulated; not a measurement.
{"formula": "CaLa4Mg2", "space_group": "R-3m", "property": "orbital make-up of the electronic states", "method": {"name": "r²SCAN, with Löwdin's projections of the states", "program": "our DFT code", "known_error": "In our tests on 61 crystals, our DFT code and VASP agreed within 0.05 eV on a centre and 1 point on a share nine times in ten, but another choice of orbitals often changes a share by 10 to 60% of itself, and typically moves a centre by 0.1 eV, or by 0.3 for an early metal's d and 0.7 for a metal's p."}, "notes": ["Our DFT code projects the states on free atoms' orbitals, made orthogonal by Löwdin's method, and our own script averages over energy, so counts and shares are approximate.", "A shell's centre is the mean energy of the middle 80% of its filled states, over all its element's atoms, and its marks are the means around their 10% and 90% points. Its count includes its share of the bonds, so a formally empty shell has one too.", "Energies are from the Fermi level, and states are counted down to −12 eV, or −17 for La 5d. A shell may have gaps between its marks, so its centre is a mean and needn't be a level. Weight in a distant band can pull a mark far out, and the centre too.", "Densities of states are of both spins, and are converged to about 5%, except beside narrow peaks and in dips. Those at the Fermi level are averaged over about 0.1 eV, so beside a steep edge they take in its tail.", "The rest of the states lies in shells that aren't named, such as most elements' outer s, or in no orbital, as between the atoms. Most metals' empty p shells aren't projected on, so their neighbours' counts and shares take in part of that weight.", "The empty d shell of Ca is projected on for the shares, and not for the counts.", "The d shells of Ca and La are wide enough to take in part of the neighbours' states, so their weight in the filled states and at the Fermi level can be too high.", "The f shell of La is empty in the free atom, so its count is mixed in from other states, and its weight in the filled states and at the Fermi level depends much on the projection."], "values": {"filled_shells": {"La 5d": {"electrons_per_atom": 2.5, "centre_eV": -0.9, "lower_mark_eV": -2.1, "upper_mark_eV": -0.2}, "La 4f": {"electrons_per_atom": 0.1, "centre_eV": -0.56, "lower_mark_eV": -1.4, "upper_mark_eV": -0.1}}, "states_at_the_fermi_level_per_eV_per_atom": 1.15, "mean_states_per_eV_per_atom_in_ranges_from_the_fermi_level": {"−1.5 to 0 eV": 1.16, "−0.3 to 0 eV": 1.12, "0 to 0.3 eV": 1.25, "0 to 1.5 eV": 1.31}, "shares_at_the_fermi_level_percent": {"La 5d": 63, "Ca 3d": 8, "La 4f": 6, "the rest": 22}, "states_at_the_fermi_level_per_eV_per_atom_of_its_element": {"Ca 3d": 0.66, "La 5d": 1.27, "La 4f": 0.13}}, "structure": {"cell": {"a": 5.715, "c": 25.801}, "sites": [["Ca", "3a", 0, 0, 0], ["La", "6c", 0, 0, 0.1589], ["La", "6c", 0, 0, 0.4264], ["Mg", "6c", 0, 0, 0.2897]], "relaxed_in": "r²SCAN", "starting_structure": "a calculated one from the Alexandria database"}, "ground_state": {"method": "r²SCAN", "program": "our DFT code", "energy_above_hull_meV_per_atom": 46, "magnetic_order": "none"}, "notes_on_the_results": {"notes": ["Within 1.5 eV of the Fermi level the density of states, per eV and atom and averaged over about 0.1 eV, is highest (1.80) at the upper end of that range. Within 1.5 eV of the Fermi level it is lowest (0.55) at +0.55 eV."]}, "run_times": {"this_property": ["Our DFT code, r²SCAN single point with density of states, 2 runs (7 atoms, 7×7×7 k-mesh, 14×14×14 k-mesh for the density of states): 19 to 57 s each on 16 vCPUs (Intel Xeon).", "Of these, the runs added for the analysis of the shells (methods run: r²SCAN) used 15 vCPU-minutes.", "Of these, the runs added for the analysis of the Fermi level (methods run: r²SCAN) used 5.1 vCPU-minutes.", "A calculation may also rest on runs that weren't added for it."]}}